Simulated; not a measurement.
{"material": "Cu(111) on N-ended TaN(11−21) (ε-TaN structure)", "family": "metal films on conducting carbides and nitrides", "design": {"metal": "Cu(111)", "substrate": "epsilon-TaN(11-21):N"}, "interface": "Cu(111) on N-ended TaN(11−21) (ε-TaN structure)", "metal_structure": "fcc", "model": "A clean film on a clean face, at 0 K. It is strained to a common cell with at least six of its atoms to a layer, and never to a smaller one or a multiple of that, even where the two lattices match, so it usually meets the face at many different sites. The work of adhesion is the work to part them, or twice the metal's surface energy if that is less. The contact angle follows from it by the Young–Dupré equation.", "method": "r²SCAN+rVV10 with PAW at 450 eV, in the DFT code. The learned potential PET-MAD searched for the face's reconstruction and the film's placing, and DFT relaxed the lowest that it found, with the ceramic's lower half held and the film's outer layers rigid. There is no dipole correction. Each material's crystal and surface energy, and an insulator's band edges, were calculated once beforehand, and aren't among this design's timed runs.", "check_against_measurements": {"summary": "The work of adhesion was compared with published wetting, mostly read at second hand (Samsonov 1980, Xiao 1996, Nicholas 1998, Frage 2002, and others). Nearly all is of liquid drops, whose works were divided by 0.78, the median ratio of the liquids' measured tensions to the calculated surface energies. Only six pairs on these crystals were scored, too few for a verdict. Changes between Ag, Cu, Co and Ni on TiN were 0.89 J/m² off, against 1.68 for predicting none. The one change of substrate was 2.7 J/m² off, against a single doubtful angle for Co on ZrN, so the least change is supported only for a change of metal. On TiN and TiC, Ag, Cu, Co and Sn came out 0.5 to 1.2 J/m² too high. Pairs that reacted in the laboratory or were disputed were left out, though some are allowed here, such as Co on TiC. The angle was not scored, and the height is unchecked. Those six are all on the rock salt structure. Two that were found later, Cu on Mo₂C and Ag on Ti₂SnC, were missed by 0.1 and 0.2 J/m². The second was calculated to wet fully, so its value is just twice silver's surface energy. The other structures are unchecked, as are films of Sb, Bi and compounds.", "properties": {"work of adhesion": {"bar": "missed, with an error in a change of 1.30 J/m² where at most 0.45 was allowed, on 4 independent changes where 8 were needed", "least_change_taken_as_resolved": "1.5 J/m²"}}}, "known_limit": "The work to part is the strained film's, while the metal's surface energy is the unstrained one. The contact angle, the cap on the work of adhesion and any interface energy therefore mix the two, and may be biased where the strain changes the film's area by over 5%, as it does in this cell. The size of that bias wasn't calculated.", "warnings": ["This face's ending names its highest atoms, or an ionic crystal's highest cation, which needn't make up its whole outer plane."], "work_of_adhesion_J_per_m2": 2.41, "work_to_part_J_per_m2": 2.41, "work_to_part_before_sides_relax_J_per_m2": 2.87, "work_to_part_by_PET_MAD_J_per_m2": 1.95, "given_back_as_sides_relax_J_per_m2": {"film": 0.22, "ceramic": 0.24}, "contact_angle_degrees": 73, "metal_surface_energy_J_per_m2": 1.85, "ceramic_surface_energy_mean_of_both_faces_J_per_m2": 3.29, "first_layer_above_highest_ceramic_atom_angstrom": 1.23, "first_layer_to_nearest_ceramic_atom": {"Cu–Ta": {"least_angstrom": 2.41, "mean_angstrom": 2.8, "film_atoms": 12, "film_atoms_near_the_least": 6, "near_means_within_angstrom": 0.35}, "Cu–N": {"least_angstrom": 1.96, "mean_angstrom": 2.43, "film_atoms": 12, "film_atoms_near_the_least": 7, "near_means_within_angstrom": 0.35}}, "in_the_top_angstrom_of_a_cell_of_the_bare_face": "2 N and 1 Ta", "area_angstrom2": 70.0, "film_principal_strains": [0.0311, 0.0304], "angle_as_laid_between_film_shortest_in_plane_bond_and_face_shortest_repeat_degrees": 10.9, "k_mesh": [3, 3, 1], "crystals": ["TaN is indexed in P-62m, with a = 5.189 Å, c = 2.904 Å, as DFT relaxed it. It started from the Crystallography Open Database's entry 2106407, which PET-MAD relaxed first."], "structure_relaxed_by_PET_MAD": {"cell_angstrom": [[-5.101, 5.886, 0.0], [-6.792, -5.886, 0.0], [0.0, 0.0, 27.346]], "elements": ["Ta", "Ta", "N", "N", "N", "N", "N", "N", "Ta", "Ta", "Ta", "Ta", "Ta", "Ta", "N", "N", "N", "N", "N", "N", "Ta", "Ta", "Ta", "Ta", "Ta", "Ta", "N", "N", "N", "N", "N", "N", "Ta", "Ta", "Ta", "Ta", "Ta", "Ta", "N", "N", "N", "N", "N", "N", "Ta", "Ta", "Ta", "Ta", "Ta", "Ta", "N", "N", "N", "N", "N", "N", "Ta", "Ta", "Ta", "Ta", "Cu", "Cu", "Cu", "Cu", "Cu", "Cu", "Cu", "Cu", "Cu", "Cu", "Cu", "Cu", "Cu", "Cu", "Cu", "Cu", "Cu", "Cu", "Cu", "Cu", "Cu", "Cu", "Cu", "Cu", "Cu", "Cu", "Cu", "Cu", "Cu", "Cu", "Cu", "Cu", "Cu", "Cu", "Cu", "Cu", "Cu", "Cu", "Cu", "Cu", "Cu", "Cu", "Cu", "Cu", "Cu", "Cu", "Cu", "Cu"], "positions_angstrom": [[-6.867, 1.406, 13.62], [-7.74, -4.5, 13.702], [-4.651, -1.683, 13.582], [-3.898, 4.282, 13.689], [-8.162, -2.637, 14.05], [-6.82, 3.167, 14.486], [-2.242, -0.089, 13.23], [-8.221, -0.038, 13.261], [-5.859, 4.248, 13.108], [-6.673, -1.596, 13.108], [-10.221, 0.296, 13.106], [-4.269, 0.273, 13.137], [-3.723, -2.636, 12.123], [-2.846, 3.257, 12.277], [-6.004, 0.065, 11.807], [-6.836, -5.813, 11.791], [-7.027, 3.908, 11.343], [-7.877, -1.996, 11.358], [-9.674, 1.564, 11.406], [-3.698, 1.593, 11.456], [-5.767, 2.119, 11.147], [-6.63, -3.773, 11.141], [-8.067, 0.133, 11.128], [-2.108, 0.151, 11.13], [-5.09, -0.989, 10.24], [-4.243, 4.897, 10.237], [-7.408, 1.687, 9.768], [-1.462, 1.687, 9.768], [-3.323, -0.333, 9.424], [-9.269, -0.333, 9.424], [-5.99, -2.645, 9.424], [-5.144, 3.241, 9.424], [-9.493, 1.805, 9.216], [-3.546, 1.805, 9.216], [-7.229, 3.767, 9.216], [-8.074, -2.119, 9.216], [-6.525, 0.669, 8.24], [-7.37, -5.217, 8.24], [-3.699, -2.589, 7.776], [-9.646, -2.589, 7.776], [-5.583, -4.575, 7.514], [-4.737, 1.311, 7.514], [-1.468, -1.012, 7.514], [-7.414, -1.012, 7.514], [-5.8, -2.434, 7.27], [-4.955, 3.452, 7.27], [-3.557, -0.493, 7.268], [-9.503, -0.493, 7.268], [-7.876, 2.227, 6.273], [-8.721, -3.659, 6.273], [-5.188, -0.877, 5.946], [-4.342, 5.009, 5.946], [-6.117, 2.947, 5.5], [-6.962, -2.939, 5.5], [-8.841, 0.586, 5.503], [-2.894, 0.586, 5.503], [-5.856, -4.749, 5.502], [-5.01, 1.137, 5.502], [-1.259, -0.765, 5.502], [-7.205, -0.765, 5.502], [-16.417, -1.811, 15.543], [-18.92, -2.38, 15.765], [-12.872, 0.982, 16.112], [-15.432, 0.656, 15.787], [-17.942, 0.095, 15.73], [-20.465, -0.211, 15.617], [-14.592, 3.015, 15.606], [-17.105, 2.492, 15.659], [-14.77, -3.694, 15.865], [-17.248, -4.33, 15.562], [-11.139, -0.848, 15.571], [-13.793, -1.271, 15.808], [-14.93, -2.295, 17.81], [-17.416, -2.833, 17.675], [-11.372, 0.57, 17.831], [-14.104, 0.079, 17.87], [-16.597, -0.395, 17.756], [-19.124, -0.844, 17.738], [-13.203, 2.612, 17.835], [-15.731, 2.146, 17.735], [-18.268, 1.606, 17.771], [-15.726, -4.789, 17.754], [-14.852, 4.538, 17.663], [-12.29, -1.818, 17.729], [-13.46, -2.82, 19.79], [-16.009, -3.311, 19.79], [-10.064, 0.123, 19.79], [-12.613, -0.368, 19.79], [-15.161, -0.858, 19.79], [-17.709, -1.349, 19.79], [-11.765, 2.085, 19.79], [-14.313, 1.594, 19.79], [-16.861, 1.104, 19.79], [-19.409, 0.613, 19.79], [-13.465, 4.047, 19.79], [-16.013, 3.556, 19.79], [-16.293, -1.839, 21.846], [-18.841, -2.33, 21.846], [-12.897, 1.104, 21.846], [-15.445, 0.613, 21.846], [-17.993, 0.123, 21.846], [-20.541, -0.368, 21.846], [-14.597, 3.066, 21.846], [-17.145, 2.575, 21.846], [-14.592, -3.801, 21.846], [-17.141, -4.292, 21.846], [-11.196, -0.858, 21.846], [-13.745, -1.349, 21.846]]}, "structure_relaxed_by_DFT": {"cell_angstrom": [[-5.101, 5.886, 0.0], [-6.792, -5.886, 0.0], [0.0, 0.0, 27.346]], "elements": ["Ta", "Ta", "N", "N", "N", "N", "N", "N", "Ta", "Ta", "Ta", "Ta", "Ta", "Ta", "N", "N", "N", "N", "N", "N", "Ta", "Ta", "Ta", "Ta", "Ta", "Ta", "N", "N", "N", "N", "N", "N", "Ta", "Ta", "Ta", "Ta", "Ta", "Ta", "N", "N", "N", "N", "N", "N", "Ta", "Ta", "Ta", "Ta", "Ta", "Ta", "N", "N", "N", "N", "N", "N", "Ta", "Ta", "Ta", "Ta", "Cu", "Cu", "Cu", "Cu", "Cu", "Cu", "Cu", "Cu", "Cu", "Cu", "Cu", "Cu", "Cu", "Cu", "Cu", "Cu", "Cu", "Cu", "Cu", "Cu", "Cu", "Cu", "Cu", "Cu", "Cu", "Cu", "Cu", "Cu", "Cu", "Cu", "Cu", "Cu", "Cu", "Cu", "Cu", "Cu", "Cu", "Cu", "Cu", "Cu", "Cu", "Cu", "Cu", "Cu", "Cu", "Cu", "Cu", "Cu"], "positions_angstrom": [[-6.923, 1.395, 13.609], [-7.793, -4.542, 13.706], [-4.639, -1.668, 13.556], [-3.866, 4.295, 13.63], [-8.152, -2.611, 14.025], [-6.86, 3.199, 14.451], [-2.251, -0.136, 13.186], [-8.229, -0.083, 13.216], [-5.828, 4.235, 13.087], [-6.677, -1.618, 13.086], [-10.22, 0.308, 13.114], [-4.275, 0.263, 13.184], [-3.705, -2.641, 12.117], [-2.817, 3.237, 12.259], [-5.984, 0.083, 11.819], [-6.828, -5.795, 11.798], [-7.033, 3.907, 11.309], [-7.873, -1.994, 11.328], [-9.668, 1.57, 11.372], [-3.707, 1.581, 11.424], [-5.768, 2.107, 11.135], [-6.631, -3.782, 11.126], [-8.049, 0.133, 11.116], [-2.105, 0.15, 11.122], [-5.105, -0.975, 10.232], [-4.256, 4.908, 10.229], [-7.408, 1.687, 9.768], [-1.462, 1.687, 9.768], [-3.323, -0.333, 9.424], [-9.269, -0.333, 9.424], [-5.99, -2.645, 9.424], [-5.144, 3.241, 9.424], [-9.493, 1.805, 9.216], [-3.546, 1.805, 9.216], [-7.229, 3.767, 9.216], [-8.074, -2.119, 9.216], [-6.525, 0.669, 8.24], [-7.37, -5.217, 8.24], [-3.699, -2.589, 7.776], [-9.646, -2.589, 7.776], [-5.583, -4.575, 7.514], [-4.737, 1.311, 7.514], [-1.468, -1.012, 7.514], [-7.414, -1.012, 7.514], [-5.8, -2.434, 7.27], [-4.955, 3.452, 7.27], [-3.557, -0.493, 7.268], [-9.503, -0.493, 7.268], [-7.876, 2.227, 6.273], [-8.721, -3.659, 6.273], [-5.188, -0.877, 5.946], [-4.342, 5.009, 5.946], [-6.117, 2.947, 5.5], [-6.962, -2.939, 5.5], [-8.841, 0.586, 5.503], [-2.894, 0.586, 5.503], [-5.856, -4.749, 5.502], [-5.01, 1.137, 5.502], [-1.259, -0.765, 5.502], [-7.205, -0.765, 5.502], [-16.378, -1.771, 15.553], [-18.921, -2.353, 15.721], [-12.843, 1.012, 16.095], [-15.401, 0.686, 15.751], [-17.928, 0.106, 15.684], [-20.458, -0.192, 15.559], [-14.576, 3.022, 15.551], [-17.082, 2.51, 15.577], [-14.76, -3.668, 15.827], [-17.218, -4.295, 15.537], [-11.134, -0.834, 15.53], [-13.769, -1.22, 15.744], [-14.941, -2.262, 17.737], [-17.427, -2.82, 17.621], [-11.362, 0.582, 17.782], [-14.1, 0.101, 17.813], [-16.593, -0.361, 17.71], [-19.126, -0.821, 17.678], [-13.204, 2.632, 17.777], [-15.738, 2.163, 17.678], [-18.27, 1.631, 17.699], [-15.722, -4.78, 17.696], [-14.851, 4.545, 17.597], [-12.302, -1.812, 17.655], [-13.458, -2.806, 19.717], [-16.006, -3.296, 19.717], [-10.062, 0.137, 19.717], [-12.61, -0.354, 19.717], [-15.158, -0.844, 19.717], [-17.707, -1.334, 19.717], [-11.762, 2.099, 19.717], [-14.311, 1.609, 19.717], [-16.859, 1.118, 19.717], [-19.407, 0.628, 19.717], [-13.463, 4.061, 19.717], [-16.011, 3.571, 19.717], [-16.291, -1.825, 21.773], [-18.839, -2.316, 21.773], [-12.894, 1.118, 21.773], [-15.443, 0.628, 21.773], [-17.991, 0.137, 21.773], [-20.539, -0.354, 21.773], [-14.595, 3.08, 21.773], [-17.143, 2.59, 21.773], [-14.59, -3.787, 21.773], [-17.138, -4.278, 21.773], [-11.194, -0.844, 21.773], [-13.742, -1.334, 21.773]]}, "run_times": ["search of a film's placings with PET-MAD (108 atoms): 102 s on 16 vCPUs (AMD EPYC).", "r²SCAN+rVV10 relaxation of a slab, 5 runs (48 to 108 atoms): 48 to 388 s each on 16 vCPUs (AMD EPYC)."]}